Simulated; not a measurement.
{"material": "amorphous Hf₅₄Si₃₉Al₇ oxynitride with 50% N", "nominal_atomic_percent": {"Al": 2.72, "Hf": 21.0, "N": 30.56, "O": 30.56, "Si": 15.16}, "how_its_cells_were_made": "The learned potential PET-MAD-S 1.6 cooled 6 melts of about 100 atoms (starting temperature 4300 to 4400 K) at 95 to 97 K/ps, with its pressure corrected to DFT's, to 45% of their starting temperature, and then to 300 K in a few ps. VASP, in r²SCAN+rVV10 without spin, then relaxed each glass's atoms and volume at 0 K. Springs kept the hot anions from pairing. So fast a quench leaves more disorder than a real glass has, and the composition may really crystallise or unmix.", "cell": "Number 5 of 6. One cell's values scatter about the glass's.", "atoms_in_the_cell": {"Al": 3, "Hf": 22, "N": 31, "O": 32, "Si": 15}, "structure": {"method": "A learned potential's quench, last relaxed in r²SCAN+rVV10 by our DFT code.", "cubic_cell_side_angstrom": 10.716, "positions_angstrom": {"Al": [[0.96, 3.03, 5.82], [7.45, 1.91, 9.27], [3.49, 0.55, 2.29]], "Hf": [[9.72, 7.42, 6.79], [2.11, 5.66, 3.61], [9.43, 0.33, 4.73], [4.98, 5.66, 5.03], [3.76, 5.66, 0.8], [1.95, 3.71, 8.54], [7.44, 9.96, 6.8], [2.1, 0.18, 6.26], [4.89, 7.51, 8.85], [10.51, 3.0, 3.32], [7.43, 7.97, 4.44], [1.97, 3.03, 0.91], [3.96, 8.49, 3.63], [7.49, 6.2, 0.67], [6.27, 0.69, 3.49], [0.89, 10.41, 2.6], [4.43, 1.89, 10.03], [0.51, 6.31, 0.75], [7.47, 3.75, 3.47], [9.13, 3.04, 7.18], [5.96, 9.69, 0.47], [3.43, 2.71, 4.41]], "N": [[5.52, 5.64, 7.21], [9.09, 1.41, 2.88], [7.71, 4.06, 1.29], [3.48, 0.25, 8.25], [0.83, 0.44, 7.89], [1.88, 1.56, 2.4], [9.41, 5.53, 0.11], [4.84, 3.47, 5.88], [6.93, 3.18, 7.62], [9.23, 3.6, 9.29], [2.17, 1.95, 9.88], [6.06, 0.5, 9.45], [9.32, 4.57, 3.56], [2.68, 9.51, 2.09], [10.09, 2.2, 5.37], [1.47, 3.84, 4.27], [2.47, 2.08, 6.08], [0.39, 6.53, 2.81], [7.97, 10.01, 1.34], [3.14, 6.77, 5.0], [8.31, 7.26, 2.46], [1.64, 9.82, 10.2], [10.34, 8.35, 0.83], [8.64, 5.19, 7.16], [4.3, 0.84, 3.92], [8.56, 1.03, 7.85], [4.06, 3.4, 0.82], [7.43, 10.05, 4.75], [4.27, 8.77, 10.39], [9.55, 9.66, 6.6], [7.08, 2.15, 4.86]], "O": [[10.52, 3.25, 1.2], [2.87, 4.9, 7.18], [4.1, 3.26, 8.52], [5.53, 7.66, 4.68], [8.46, 1.78, 0.14], [5.69, 9.21, 7.72], [3.33, 7.73, 7.67], [9.7, 9.79, 9.29], [5.57, 9.41, 2.59], [5.76, 0.83, 6.79], [3.98, 4.55, 3.65], [3.03, 9.2, 5.5], [6.75, 5.43, 4.17], [10.03, 6.72, 8.65], [6.2, 2.94, 10.25], [6.67, 7.86, 10.5], [0.95, 7.65, 6.41], [3.73, 6.91, 2.47], [2.01, 4.97, 1.67], [2.23, 7.3, 0.34], [4.31, 5.87, 9.68], [6.1, 2.5, 2.36], [4.58, 0.59, 0.94], [10.44, 0.24, 0.86], [1.5, 4.74, 10.09], [9.8, 9.45, 3.23], [7.65, 7.95, 6.48], [0.82, 10.67, 4.59], [9.28, 6.97, 4.83], [5.71, 5.29, 1.28], [0.4, 3.72, 7.31], [7.36, 5.59, 9.24]], "Si": [[9.05, 8.75, 1.91], [9.92, 10.67, 7.91], [7.03, 4.95, 7.7], [5.11, 10.7, 8.13], [9.13, 5.37, 9.01], [2.56, 7.74, 6.26], [2.02, 0.41, 9.12], [10.69, 9.62, 10.54], [2.76, 8.85, 0.4], [5.96, 3.58, 1.04], [8.88, 0.75, 1.32], [9.57, 6.24, 3.39], [4.38, 4.32, 7.33], [9.14, 3.7, 0.31], [6.16, 2.42, 6.27]]}}, "density": {"method": "The volume that VASP's r²SCAN+rVV10 gave after the learned potential's quench.", "known_error": "It was 4% from the measured density (root mean square) in 45 oxide glasses and dense films.", "g_per_cm3": 7.25}, "thermal_conductivity": {"method": "Calculated by the harmonic theory of Allen and Feldman, in r²SCAN+rVV10 without spin, by our plane-wave PAW DFT code. That relaxed the cell's atoms again at its volume, to 0.003 eV/Å, and found its force constants by perturbation theory, at 500 eV and Γ. They were interpolated to 4×4×4 wavevectors, with the long-ranged forces of the Born charges. A mode's diffusivity sums its couplings to the others by the heat flux, and we gave that sum's delta function a Gaussian's standard deviation of 1.4 meV, which is four spacings of the lower half of the modes. The modes have Bose–Einstein statistics, and the structure is frozen at every temperature. Anharmonicity, the long free paths of sound waves, any electrons' heat and a film's interfaces are left out.", "known_error": "It usually reads low, and it failed its check on films. For about 55 bulk oxide glasses at room temperature, it gave a median 0.8 of the measured value, and 0.65 to 1.1 for eight in ten. About a quarter of those were measured as diffusivities, which we multiplied by our own heat capacities. For 19 oxide and nitride films the median was 0.8 too, but that range was 0.5 to 1.6, and it predicted the changes between one laboratory's films no better than assuming none. In–Zn and In–Ga–Zn oxides read 0.45 to 0.75, and no oxide of Hf or Zr could be checked. Other temperatures are nearly unchecked, and the cold values can be much lower still, as Si₃N₄'s was at 100 K.", "cautions": ["Some of these results are doubtful; see the notes after them."], "at_300_k_w_per_m_k": 0.685, "along_x_y_and_z_at_300_k_w_per_m_k": [0.753, 0.669, 0.632], "by_temperature_w_per_m_k": {"100 K": 0.312, "150 K": 0.437, "200 K": 0.541, "250 K": 0.622, "300 K": 0.685, "400 K": 0.769, "500 K": 0.819, "600 K": 0.85}, "notes_on_the_results": {"cautions": ["In this cell, some interpolated modes away from Γ are imaginary, and are left out."]}}, "dielectric_response": {"method": "Perturbation theory in r²SCAN+rVV10 by our DFT code, on a shifted 2×2×2 mesh, with the ions' part from the harmonic modes at Γ. One soft mode can dominate that part in a cell.", "known_error": "These weren't themselves checked against measurements. In 356 oxide cells both constants were a median 2% above those of a method in VASP, whose static constant erred by about 25% against measured oxides. That one was 1.6 to 1.8 times too high for five of nine films with much La or Zr, and only 0.4 to 0.6 of the four highest measured constants, those of Nb₂O₅, SrTa₂O₆, LaLuO₃ and a bismuth borate.", "electronic_dielectric_constant": 4.79, "static_dielectric_constant": 17.0, "mean_born_charges_e": {"Al": 2.75, "Hf": 4.78, "N": -2.82, "O": -2.43, "Si": 3.45}}, "run_times": ["r²SCAN+rVV10 relaxation, perturbation theory with a field and Allen–Feldman sums in our DFT code (103 atoms): 699 s on 16 vCPUs (AMD EPYC)."]}